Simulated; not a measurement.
{"formula": "Ti6PdBi2", "space_group": "P-62m", "property": "plasma frequency and Fermi velocity", "method": {"name": "r²SCAN", "program": "The DFT code and BoltzTraP2 26.3.1", "known_error": "In our tests on 28 metals, its plasma frequencies missed the measured ones by 13% in the median and were mostly too high, most of all in the magnets Fe and FeSn, at 1.7 and 2.6 times the measured."}, "notes": ["BoltzTraP2 interpolated the bands from 298 irreducible k-points. The sums over the Fermi surface are at 300 K, without spin–orbit coupling, averaged over magnetic domains. The plasma frequency is Drude's, unscreened. All electrons are taken to have one mean free path λ, which isn't calculated. Correlations that make electrons heavier are left out.", "These are the figures of the magnetic order that is given, and can change much with that order."], "caution": "The crystal's structure or ground state is in some doubt; see the notes after the results.", "values": {"plasma_frequency_eV": 1.62, "rms_fermi_velocity_1e5_m_per_s": 1.72, "resistivity_times_mean_free_path_1e-16_ohm_m2": 36.1, "lowest_plasma_frequency_eV": 0.96, "highest_plasma_frequency_eV": 2.45, "resistivity_times_mean_free_path_along_best_axis_1e-16_ohm_m2": 16.2, "resistivity_times_mean_free_path_along_worst_axis_1e-16_ohm_m2": 94.2}, "structure": {"cell": {"a": 7.453, "c": 3.554}, "sites": [["Ti", "3f", 0.3906, 0, 0], ["Ti", "3g", 0.7549, 0, 0.5], ["Pd", "1a", 0, 0, 0], ["Bi", "2d", "1/3", "2/3", 0.5]], "relaxed_in": "r²SCAN", "starting_structure": "a calculated one from the Open Quantum Materials Database"}, "ground_state": {"method": "r²SCAN", "program": "dft", "energy_above_hull_meV_per_atom": 82, "magnetic_order": "antiferromagnetic"}, "notes_on_the_results": {"notes": ["The plasma frequency is 0.96 eV in the ab plane and 2.45 along c, with a root mean square of 1.62. On their own k-mesh, these sums have 0.64 states per eV and atom at the Fermi level.", "The resistivity times λ is 94.2 × 10⁻¹⁶ Ω m² in the ab plane and 16.2 along c, with a harmonic mean of 36.1.", "The remaining notes are on the crystal's structure and ground state.", "Only some starts reach its moments, and DFT often gives such a metal moments that the real one lacks, so this one's may not be real.", "In its magnetic order, a distortion strains the crystal by up to 0.6% and shifts atoms by up to 0.02 Å, which is averaged out in the structure that is given."]}, "run_times": {"this_property": ["r²SCAN single point with band energies, 5 runs (18 atoms, 512 k-points, spin-polarised): from 1.8 min (bands at 48 k-points) to 4.7 min (bands at 320 k-points) on 16 vCPUs (AMD EPYC), summing to 17 min.", "BoltzTraP2, band interpolation and Boltzmann transport, 3 runs (18 atoms): from 6 s (24 bands, 48 irreducible k-points) to 8 s (22 bands, 298 irreducible k-points) on 4 vCPUs (Intel Xeon), summing to 20 s.", "Together these used 4.6 vCPU-hours."]}}